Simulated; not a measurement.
{"formula": "La5Co2Ag", "space_group": "I4/mcm", "property": "magnetic ground state among collinear orders", "method": {"name": "r²SCAN", "program": "dft", "known_error": "On metals of V to Ni other than oxides and halides in our tests, it told rightly whether a magnet has a net moment or is an antiferromagnet in 82 of 96, made strong magnets' net moments 14% too large on average, and gave moments to 13 of 22 that have no magnetic order. Its competing phases and elements may have used any of our builds. Put on one zero, their energies agreed within 0.13 meV per atom in nine of ten, but about one magnetic run in fifty ended in another state."}, "notes": ["The moments are spins alone, and a site's is that within a sphere whose radius is about 0.4 of its atom's shortest bond.", "A label such as La2 counts that element's sites, in the structure's order.", "r²SCAN puts the magnetic metals Cr, Fe and Co too low in energy beside many of their compounds, so one that has been made can seem unstable, most of all where that element is among its competing phases.", "Plain r²SCAN's moments in the antiferromagnetic metals that we tested were about right where the measured ones are large, but 1 to 2 μB too high where those are about 2 μB or less. Plain r²SCAN also gives moments, small or large, to many metals that have no magnetic order."], "caution": "Some of these results are doubtful; see the notes after them.", "values": {"magnetic_order": "antiferromagnetic", "kind_of_order_is_decided_in_this_method": true, "net_moment_μB_per_formula_unit": 0.0, "site_moments_μB": {"La2": [0.17, -0.17, 0.08, -0.08], "Co": [1.07, -1.07, 1.04, -1.04]}, "list_of_orders": [{"order": "the ground state's order (spins opposed in none of the Co–Co pairs at 3.04 Å, half at 4.40 Å, all at 6.23 Å and all at 7.20 Å)", "energy_meV_per_magnetic_atom": -61}, {"order": "spins opposed in none of the Co–Co pairs at 3.04 Å, all at 4.40 Å, none at 6.23 Å and none at 7.20 Å", "energy_meV_per_magnetic_atom": -25}, {"order": "spins opposed in none of the Co–Co pairs at 3.04 Å, all at 4.40 Å, none at 6.23 Å and all at 7.20 Å", "energy_meV_per_magnetic_atom": -19.1}, {"order": "parallel spins on Co (0.7 μB on Co)", "energy_meV_per_magnetic_atom": 0}, {"order": "spins opposed in all of the Co–Co pairs at 3.04 Å, half at 4.40 Å, all at 6.23 Å and half at 7.20 Å (0.8 μB on Co)", "energy_meV_per_magnetic_atom": 3.8}]}, "structure": {"cell": {"a": 7.998, "c": 13.747}, "sites": [["La", "4c", 0, 0, 0], ["La", "16l", 0.1578, 0.6578, 0.1321], ["Co", "8h", 0.3654, 0.8654, 0], ["Ag", "4a", 0, 0, 0.25]], "relaxed_in": "r²SCAN", "starting_structure": "a calculated one from the Alexandria database"}, "ground_state": {"method": "r²SCAN", "program": "dft", "energy_above_hull_meV_per_atom": 57}, "notes_on_the_results": {"notes": ["By their coarse meshes of k-points, the list's energies can be several meV off.", "Spins are parallel out to 3.04 Å, and opposed in half of the Co–Co pairs at 4.40 Å and in all at 6.23 Å. The spins form alternating (110) layers, 1.5 to 2.6 Å apart.", "This is the lowest state found from 18 collinear starts. The list's distances and energies, per Co, are from rougher runs with fewer k-points, on one structure close to the final one. With the two compared states relaxed and with the full k-points, this state lies 46 meV per Co below parallel spins. The list leaves out further states, from +6.1 up.", "In its magnetic order, a distortion strains the crystal by up to 0.7% and shifts atoms by up to 0.03 Å, which is averaged out in the structure that is given."]}}